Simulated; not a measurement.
{"formula": "YOF", "space_group": "R-3m", "property": "a dopant's or impurity's charge states, levels and formation energy", "of": {"defect": "Pb on Y's site"}, "series": ["Guests on Y's site in YOF (R-3m)", "Pb on Y's site in different crystals"], "results": {"r²SCAN": {"method": {"name": "r²SCAN supercell at one k-point, searched from several starting structures in PBEsol, corrected for its size, and set against HSE06's band edges, with the energies of the states that are stable or nearly so from a larger supercell of 132 atoms", "program": "VASP 6.6.1 for the supercells and the alignment of the band edges, and our DFT code for the host's permittivities, gap in HSE06 and competing phases, with our own scripts for the search, the relaxations and the size correction", "known_error": "As it's run here, 16 levels of single donors were 0.12 eV from measured ones on average, or 39% of their mean depth. It gave no value for 4 more, which may be the harder ones. The tests of the method as it's run here weren't blind: the calculation, and our rules for which values count, were refined after results on those cases had been seen, though nothing was fitted to them. With earlier builds and no larger supercell, a blind test missed our pass mark on 20 donors, whose depths were 0.15 eV from measured ones on average (75% of the mean depth). Localised holes have come out as much as 0.8 eV too deep, which for Zn in Ga₂O₃ was 108% of the measured depth. Formation energies were checked only for 8 interstitial 3d metals in Si, and were 0.43 eV (16%) from measured ones on average, and mostly too low.", "formation_energies": "They are VASP's, all lowered by 0.01 eV, which is our DFT code's difference from it on single points at a charge of −1, each with its own elements. That is because VASP's PAW files here are lighter."}, "values": {"host_band_gap_in_HSE06_eV": 6.64, "stable_charges": [1, 0, -1], "transition_levels": [{"charges": "+1/0", "above_valence_band_eV": null, "below_conduction_band_eV": null}, {"charges": "0/-1", "rests_on": "the carrier's orbital in the distorted cell without it, which avoids self-interaction", "above_valence_band_eV": 2.48, "below_conduction_band_eV": 4.16, "kind": "hole localised at the defect"}], "formation_energy_with_fermi_level_at_valence_band_top_eV": {"+1": -0.96, "0": 1.22, "-1": 3.7}, "formation_energy_with_fermi_level_in_mid_gap_eV": 0.38, "growth_for_these_energies": {"favours_the_defect": "most", "chemical_potentials_from_elements_at_0_K_eV": {"Pb": -1.39, "Y": -8.27}, "in_equilibrium_with": ["O₂ gas at 1000 K and 1 bar", "solid PbO from the Materials Project", "solid Y₃O₂F₅ (structure by analogy)"]}, "unpaired_electrons": {"+1": 0, "0": 1, "-1": 0}}, "bader_charges": {"method": "Bader's partition of r²SCAN's density in our DFT code, on VASP's structures and spins, in units of e. They are usually much smaller than formal charges.", "by_the_cell's_charge": {"+1": {"guest": 2.18, "atom_that_it_replaces": 2.29, "nearest_neighbours": [{"element": "O", "count": 4, "mean_charge": -1.29, "in_the_perfect_crystal": -1.44}, {"element": "F", "count": 1, "mean_charge": -0.8, "in_the_perfect_crystal": -0.85}]}, "−1": {"guest": 1.45, "atom_that_it_replaces": 2.29, "nearest_neighbours": [{"element": "O", "count": 4, "mean_charge": -1.41, "in_the_perfect_crystal": -1.44}, {"element": "F", "count": 4, "mean_charge": -0.85, "in_the_perfect_crystal": -0.85}]}}}, "second_code": {"method": "Our DFT code repeated the stable states in r²SCAN as single points on VASP's structures and spins, with its own PAW files and its own energies of the elements. It then searched each for a lower electronic state, with the spin free and the atoms held. The structures, the band edges, any change in a larger supercell and any hydrogen-like estimate are taken from the first calculation, so those aren't checked. For a localised carrier only the closed shell at its structure was repeated, since its energy is taken from that.", "levels_above_valence_band": {"(0/−1)": {"VASP_eV": 2.48, "dft_eV": 2.49, "difference_as_percent_of_the_gap": 0.2}}, "formation_energy_from_the_elements_in_mid_gap": {"VASP_eV": 7.26, "dft_eV": 7.25, "difference_as_percent": -0.2}, "search_by_charge": {"+1": "It found no state more than 0.05 eV lower.", "−1": "It found no state more than 0.05 eV lower."}}}, "HSE06": {"method": {"name": "HSE06 supercell at one k-point, with the atoms relaxed from where r²SCAN left them after a search in PBEsol, and corrected for its size, with r²SCAN's changes of energy in a larger supercell of 132 atoms", "program": "Our DFT code, after the semilocal runs in VASP 6.6.1, with our own scripts for the search, the relaxations and the size correction", "known_error": "As it's run here, 19 levels of single donors were 0.10 eV from measured ones on average, or 32% of their mean depth. It gave no value for 1 more, which may be the harder ones. The tests of the method as it's run here weren't blind: the calculation, and our rules for which values count, were refined after results on those cases had been seen, though nothing was fitted to them. With an earlier build of VASP, no larger supercell and the atoms held, a blind test missed our pass mark on 20 donors, whose depths were 0.13 eV from measured ones on average (59% of the mean depth). It usually binds a localised hole less deeply than the study in r²SCAN does."}, "values": {"host_band_gap_eV": 6.64, "stable_charges": [1, -1], "further_charges_may_be_stable": true, "transition_levels": [{"charges": "+1/-1", "above_valence_band_eV": 2.34, "below_conduction_band_eV": 4.3}]}}, "DD-RSH-CAM": {"method": {"name": "DD-RSH-CAM supercell at one k-point, with the atoms relaxed from where r²SCAN left them after a search in PBEsol, and corrected for its size, with r²SCAN's changes of energy in a larger supercell of 132 atoms", "program": "Our DFT code, after the semilocal runs in VASP 6.6.1, with our own scripts for the search, the relaxations and the size correction", "known_error": "As it's run here, 20 levels of single donors were 0.15 eV from measured ones on average, or 50% of their mean depth, and mostly too deep. The tests of the method as it's run here weren't blind: the calculation, and our rules for which values count, were refined after results on those cases had been seen, though nothing was fitted to them. With an earlier build of VASP, no larger supercell and the atoms held, a blind test missed our pass mark on 17 donors, whose depths were 0.19 eV from measured ones on average (79% of the mean depth). Localised holes have come out over 1 eV too deep, which for Li in MgO is over 150% of the measured depth."}, "values": {"host_band_gap_eV": 8.52, "stable_charges": [1, -1], "further_charges_may_be_stable": true, "transition_levels": [{"charges": "+1/-1", "above_valence_band_eV": 3.58, "below_conduction_band_eV": 4.95}]}}}, "formation_energy_from_the_elements_in_mid_gap": {"about": "The guest comes from its element at 0 K, and any atom that it replaces returns to its own, so no compound limits their chemical potentials. The Fermi level is in the middle of HSE06's gap, and each method has its own lowest charge there. The elements have r²SCAN's structures and magnetic orders in each method, but for weak moments and moves worth under 0.05 eV, and any change that r²SCAN found in a larger supercell is added in each. Unless it's noted otherwise, the r²SCAN and rev-vdW-DF2 values are VASP's, shifted by our DFT code's difference from it on single points in r²SCAN. The HSE06 value comes from the same code and supercells as its levels, with no dispersion forces. The rev-vdW-DF2 value comes from single points in VASP on r²SCAN's structures and spins, at each charge within 0.5 eV of the lowest in r²SCAN. HSE06's and rev-vdW-DF2's formation energies haven't been checked against measurements. HSE06's value rests on elemental Y, and a hybrid is poorly suited to a metal with partly filled d bands.", "r²SCAN": {"program": "VASP, shifted towards our DFT code", "charge": -1, "energy_eV": 7.25}, "HSE06": {"program": "our DFT code", "charge": -1, "energy_eV": 7.4, "by_charge_with_fermi_level_at_valence_band_top_eV": {"+1": 6.04, "−1": 10.72}}, "rev-vdW-DF2": {"program": "VASP, shifted towards our DFT code", "charge": -1, "energy_eV": 6.86}, "agreement": {"on_the_sign": "they agree", "spread_eV": 0.54, "spread_as_percent_of_the_mean_size": 8}}, "explaining_quantities": {"about": "These are for the first supercell, and the charges that came out stable, except those whose energy is only an estimate. Each functional relaxes from the last one's structure, and stops once it's predicted to gain under 8 meV more (16 in r²SCAN, after its first step), so distances may be a few hundredths of an Å off its own minimum, or still the last one's. One k-point can split bonds that should be equal, by as much as 6% for a soft centre in a narrow gap, and so a splitting of that size doesn't show a real distortion. A guest's move off its site may be false too. Orbitals are Kohn–Sham ones at the supercell's one k-point, which misses the band edges, and count from that functional's own valence-band top with no correction for the cell's charge, so they aren't transition levels. The nearest atoms needn't all be bonded.", "host_band_edges_on_r²SCAN's_structure_with_the_mean_potentials_aligned": {"r²SCAN": {"valence_band_top_eV": 0.0, "conduction_band_bottom_eV": 5.5}, "HSE06": {"valence_band_top_eV": -0.74, "conduction_band_bottom_eV": 5.89}}, "host_static_permittivity_in_r²SCAN_principal_values": [11.8, 12.6, 12.6], "r²SCAN": {"moments_and_shares": "within VASP's atomic spheres", "nearest_atoms_of_the_replaced_atom_Å": {"O": [2.26, 2.26, 2.26, 2.27], "F": [2.42, 2.43, 2.43, 2.43]}, "by_charge": {"+1": {"nearest_atoms_Å": {"O": [2.1, 2.11, 2.11, 2.25], "F": [2.35, 2.6, 2.6]}, "guest_off_its_site_Å": 0.1, "largest_move_of_a_host_atom_Å": 0.17, "the_cell's_moment_μB": 0, "highest_filled_orbital": {"eV": -0.07, "percent_on_the_guest": 0}, "lowest_empty_orbital": {"eV": 2.4, "percent_on_the_guest": 38}}, "0": {"nearest_atoms_Å": {"O": [2.26, 2.26, 2.26, 2.3], "F": [2.59, 2.62, 2.62, 2.62]}, "guest_off_its_site_Å": 0.08, "largest_move_of_a_host_atom_Å": 0.16, "percent_of_the_trapped_carrier_on_the_guest": 37}, "-1": {"no_atom_moved_in_this_functional": true, "nearest_atoms_Å": {"O": [2.41, 2.43, 2.43, 2.43], "F": [2.59, 2.6, 2.6]}, "guest_off_its_site_Å": 0.02, "largest_move_of_a_host_atom_Å": 0.2, "the_cell's_moment_μB": 0, "highest_filled_orbital": {"eV": 1.13, "percent_on_the_guest": 30}, "lowest_empty_orbital": {"eV": 5.65, "percent_on_the_guest": 1}}}}, "HSE06": {"moments_and_shares": "Hirshfeld's and Voronoi's, in our DFT code", "nearest_atoms_of_the_replaced_atom_Å": {"O": [2.26, 2.26, 2.26, 2.26], "F": [2.43, 2.43, 2.43, 2.43]}, "by_charge": {"+1": {"nearest_atoms_Å": {"O": [2.07, 2.07, 2.07, 2.23], "F": [2.36, 2.64, 2.64, 2.66]}, "guest_off_its_site_Å": 0.12, "largest_move_of_a_host_atom_Å": 0.19, "the_cell's_moment_μB": 0, "highest_filled_orbital": {"eV": -0.08, "percent_on_the_guest": 0}, "lowest_empty_orbital": {"eV": 3.76, "percent_on_the_guest": 32}}, "-1": {"nearest_atoms_Å": {"O": [2.38, 2.43, 2.43, 2.43], "F": [2.62, 2.63, 2.64, 2.65]}, "guest_off_its_site_Å": 0.01, "largest_move_of_a_host_atom_Å": 0.21, "the_cell's_moment_μB": 0, "highest_filled_orbital": {"eV": 1.33, "percent_on_the_guest": 28}, "lowest_empty_orbital": {"eV": 6.78, "percent_on_the_guest": 2}}}}, "DD-RSH-CAM": {"moments_and_shares": "Hirshfeld's and Voronoi's, in our DFT code", "nearest_atoms_of_the_replaced_atom_Å": {"O": [2.26, 2.26, 2.26, 2.26], "F": [2.43, 2.43, 2.43, 2.43]}, "by_charge": {"+1": {"nearest_atoms_Å": {"O": [2.05, 2.05, 2.05, 2.23], "F": [2.34, 2.7, 2.7, 2.72]}, "guest_off_its_site_Å": 0.14, "largest_move_of_a_host_atom_Å": 0.23, "the_cell's_moment_μB": 0, "highest_filled_orbital": {"eV": -0.08, "percent_on_the_guest": 0}, "lowest_empty_orbital": {"eV": 5.82, "percent_on_the_guest": 34}}, "-1": {"nearest_atoms_Å": {"O": [2.33, 2.42, 2.43, 2.43], "F": [2.66, 2.67, 2.68, 2.72]}, "guest_off_its_site_Å": 0.03, "largest_move_of_a_host_atom_Å": 0.26, "the_cell's_moment_μB": 0, "highest_filled_orbital": {"eV": 1.74, "percent_on_the_guest": 32}, "lowest_empty_orbital": {"eV": 8.68, "percent_on_the_guest": 2}}}}}, "structure": {"host": {"relaxed_in": "r²SCAN", "relaxed_by": "our DFT code", "cell": {"a": 3.796, "c": 18.899}, "sites": [["Y", "6c", 0, 0, 0.2415], ["O", "6c", 0, 0, 0.1213], ["F", "6c", 0, 0, 0.3695]], "starting_structure": "a measured one from the Crystallography Open Database"}, "defect_in_r²SCAN": {"supercell_vectors_Å": [[7.592, -6.575, 0.0], [-7.592, -2.192, 6.3], [-1.898, -7.671, -6.3]], "the_16_nearest_atoms_from_the_guest_by_charge_Å": {"+1": [["O", -1.79, 1.03, -0.38], ["O", 0.01, -2.07, -0.39], ["O", 1.8, 1.03, -0.39], ["O", -0.01, 0.01, -2.25], ["F", 0.0, 0.01, 2.35], ["F", -2.0, -1.17, 1.19], ["F", 0.01, 2.32, 1.18], ["F", 2.01, -1.16, 1.2], ["Y", 0.0, -2.2, -2.79], ["Y", 1.9, 1.1, -2.79], ["Y", -1.91, 1.1, -2.8], ["Y", -3.81, -0.03, 0.12], ["Y", -1.87, 3.32, 0.12], ["Y", 1.89, 3.32, 0.11], ["Y", 3.82, -0.02, 0.12], ["Y", -1.94, -3.3, 0.13]], "0": [["O", -1.91, 1.11, -0.47], ["O", 0.0, -2.21, -0.48], ["O", 1.92, 1.11, -0.48], ["O", 0.0, 0.0, -2.3], ["F", -0.01, 0.01, 2.59], ["F", 2.02, -1.16, 1.19], ["F", -2.02, -1.16, 1.19], ["F", 0.0, 2.34, 1.19], ["Y", 0.0, -2.2, -2.78], ["Y", 1.91, 1.11, -2.79], ["Y", -1.91, 1.1, -2.79], ["Y", -3.8, -0.02, 0.09], ["Y", 1.93, -3.28, 0.1], ["Y", 1.88, 3.31, 0.09], ["Y", -1.88, 3.31, 0.09], ["Y", 3.81, -0.01, 0.09]], "-1": [["O", 0.0, -0.01, -2.41], ["O", -2.03, 1.18, -0.62], ["O", 0.0, -2.35, -0.63], ["O", 2.04, 1.18, -0.62], ["F", -0.01, 0.02, 2.59], ["F", 2.04, -1.18, 1.09], ["F", -2.05, -1.17, 1.09], ["F", 0.0, 2.37, 1.11], ["Y", -1.9, 1.1, -2.86], ["Y", 1.91, 1.11, -2.85], ["Y", 0.01, -2.21, -2.86], ["Y", -3.8, 0.0, -0.03], ["Y", -1.91, -3.29, -0.03], ["Y", 3.81, 0.0, -0.03], ["Y", 1.91, -3.29, -0.02], ["Y", 1.89, 3.31, -0.02]]}}}, "notes": {"on all the methods": ["Charges from +1 to −1 were calculated, in a supercell of 66 atoms whose images lie 10.0 Å apart. There, at one mean-value k-point, away from Γ, VASP relaxed 26 defect structures with PBEsol, and then, with r²SCAN, the best at each charge that the defect held. A relaxation stops, often at its first step in the second functional, once it is predicted to gain under 4 meV more in the first or 8 meV in the second (16 after its first step), and that gain is counted. One that runs out of steps may have up to 50 meV left. The size correction (after Kumagai and Oba) uses a static permittivity of 11.8 to 12.6 by axis. Of the structures in PBEsol, 12 began from random distortions, at charges of +1, 0 and −1. Where PBEsol left other forms near the best there, the lowest few were relaxed in r²SCAN too. That stage found no clearly lower state that is counted.", "Spin–orbit coupling is left out, and could move a level in the 6p shell of Pb by half an eV or more, though hardly one in its 6s shell.", "Only the nearest neighbours are listed, so longer bonds may be left out.", "Every value leaves out spin–orbit coupling, which in r²SCAN hardly changes the host's gap.", "The host was relaxed with its symmetry kept. On a coarser k-mesh that both codes took, VASP's gap with the supercell's PAW files differs from our DFT code's in HSE06 by −0.002 eV (+0.0%), and in DD-RSH-CAM by +0.013 eV (+0.2%).", "DD-RSH-CAM's share of exact exchange comes from the electronic permittivity in r²SCAN, and wasn't made self-consistent. Fitted to the screening in the random-phase approximation on r²SCAN's bands, its inverse range is 1.47 Å⁻¹.", "The search can still miss a lower structure. In 91 settled defects of a random sample, twelve further random starting structures at each charge that they held lowered the least energy at some Fermi level by over 0.1 eV in 11, in r²SCAN's first supercell. The median of those falls was 0.4 eV (17% of the gap), and the largest 1.9 eV. Counting unstable charges too, 27 of 424 states fell by over 0.1 eV. This record's values include no such further random structures.", "To scale any error here, 0.1 eV is 1.5% of this crystal's gap in HSE06. The tests and other runs of ours that the methods' notes cite mostly used earlier builds of the programs."], "on r²SCAN": ["Aligned by the mean electrostatic potential, HSE06's valence-band top lies 0.74 eV below r²SCAN's, and its conduction-band bottom 0.39 eV above r²SCAN's, whose gap is 5.50 eV with the supercell's settings. Unless it is said below, a deep level stays put while those edges move, so its depth changes by that edge's shift.", "With r²SCAN, VASP also relaxed the states that are stable or nearly so in a larger supercell, of 132 atoms whose images lie 12.8 Å apart, and corrected them likewise. That changed their energies by +0.05 eV at +1, 0.00 eV at 0, −0.01 eV at 0 with the hole trapped and −0.03 eV at −1. The results include those changes, while the structures and the relaxation that follows a capture are the first cell's. Any other charge takes the change of the nearest one that was repeated without a trapped carrier. Counting from the valence-band top, the first cell alone gave (+1/0) unsettled at 2.24 eV; (0/−1) at 2.50 eV.", "The level (+1/0) isn't settled, since if the localised hole comes out too deep, it comes out too near the valence band. The crossing (+1/−1) doesn't depend on that, and lies 2.33 eV above the valence-band top. At the level (0/−1) the hole is localised on a single Pb (one with 4 O neighbours). Its energy is taken from the orbital that it empties, in the distorted cell with that orbital filled, since r²SCAN would spread it out, and moves with the valence-band top from r²SCAN to HSE06.", "At a charge of −1, it has 4 O at 2.41 to 2.43 Å and 4 F at 2.60 Å, where Y had 4 O at 2.26 Å and 4 F at 2.43 Å. At a charge of 0 the defect has the localised hole. 37% of its orbital is on one Pb, with 39% in all on three O nearby. The Pb's 4 bonds to O, of 2.41 to 2.43 Å, shorten by between 0.11 and 0.17 Å.", "The following capture's numbers are only for information, and aren't settled, since the carrier is loosely trapped, and in an earlier test in GaN such a one's emission came out 0.8 eV too low, or 23% of its gap. At a charge of 0 the defect can capture an electron from the conduction-band bottom, which frees 4.16 eV. The atoms then move, by 2.1 amu^½ Å in mass-weighted distance, and give 1.18 eV to phonons, so the emission peaks at 2.98 eV. Of that relaxation, 0.45 eV is the correction for the cell's size, mostly for the ions' polarisation beyond it. The motion and its forces are only those within the cell. By the forces that set off that motion, the phonons' mean energy is 60 meV, and so the Huang–Rhys factor is 20. That makes the band 0.63 eV wide at half its height in the cold, and 0.69 eV at 300 K. The two states' parabolas cross 1.9 eV up, which is the classical barrier to capture without light. Any error in HSE06's gap passes into these energies.", "By this method a hole also traps itself in the perfect crystal, by 0.97 eV, so no more than the rest of its depth binds it to the defect.", "These numbers aren't settled, and are only for information. Counted from the valence-band top, the runs put the level (+1/0) at 2.18 eV.", "F₂ and O₂ are taken as no richer than at 1000 K and 1 bar, and all else is at 0 K. With the Fermi level less than 0.96 eV above the valence-band top, or less than 2.94 eV below the conduction-band bottom, its energy is below zero, so it would form until it had pushed the Fermi level back.", "In GaN, two holes that spread as far over their neighbours as this one still came out about 0.2 eV too deep, or 6% of its gap, in the larger supercell. The charge 0 is stable by only 0.15 eV, which is within this method's error, so it may not be stable at all. HSE06 often makes so wide a gap too narrow, by a few tenths of an eV or, in the widest, by over 2 eV, so levels may lie further from one edge or both than is given, and one just inside the true gap may be missed. The edges' error also passes into the formation energies of charged states, and of those with a shallow or localised carrier.", "The chemical potentials rest on energies at 0 K in r²SCAN, by our DFT code, of the elements, the host and any competing phases, each relaxed within its symmetry and searched for lower magnetic states in small cells. Those phases were picked from lists of known and predicted crystals by earlier calculations and learned potentials' estimates, so one may have been missed. Unmeasured cells that seem to be only the host with a little of the guest weren't counted.", "The potentials depend on a compound of which our lists have no measured structure. If it isn't really so stable, the defect would usually cost less."], "on HSE06": ["Our DFT code then relaxed the perfect cell and four of the defect's structures in HSE06, on the same lattice. The perfect cell's atoms moved by up to 0.01 Å, which gained 0.02 eV, and the defect's structures were given the same moves beforehand. The valence-band top and the gap of 6.64 eV are HSE06's by our DFT code for the crystal's own cell, whose atoms were relaxed likewise, but on a k-mesh and with its symmetry kept. That hardly changed the gap.", "At each structure's end our DFT code searched for a lower electronic state, with the net spin free. The atoms were held in that search, so it can miss a state that is lower only once they have moved. For the states that count it found none more than 0.03 eV lower.", "With r²SCAN, VASP also relaxed the states that are stable or nearly so in a larger supercell, of 132 atoms whose images lie 12.8 Å apart, and corrected them likewise. That changed their energies by +0.05 eV at +1, −0.01 eV at 0 and −0.03 eV at −1. HSE06 wasn't run in that cell, and its energies at those charges are given the same changes. Any other charge takes the change of the nearest one that was repeated without a trapped carrier. Where its own hole is spread and not trapped, that state takes the change of the one without it.", "As the Fermi level rises through the gap, the defect's charge goes from +1 to −1. (+1/−1) lies 2.34 eV above the valence-band top and 4.30 eV below the conduction-band bottom. It takes more than one electron at once, but there the charge 0 lies 0.05 eV higher, so near that a negative U isn't shown.", "Counting from the valence-band top, the study from r²SCAN's energies, in the same gap, has (+1/0) unsettled at 2.18 eV; (0/−1) at 2.48 eV. That study's energy at a charge of 0 isn't plain r²SCAN's, whose self-interaction tends to spread a carrier. The trapped hole's energy is taken from its orbital, as calculated in the same structure without that carrier.", "At a charge of +1, it has 4 O at 2.07 to 2.23 Å and 1 F at 2.36 Å, where Y had 4 O at 2.26 Å and 4 F at 2.43 Å (of which 3 F are now 2.65 Å away). At a charge of −1, it has 4 O at 2.38 to 2.43 Å and 4 F at 2.62 to 2.65 Å, where Y had 4 O at 2.26 Å and 4 F at 2.43 Å.", "The defect's own relaxation in HSE06 gained 0.03 eV at +1, 0.02 eV at 0 and 0.01 eV at −1. With self-interaction taken out, the study in r²SCAN traps a hole 2.48 eV from the valence-band top, at a charge of 0. Methods can differ by half an eV or more on such a carrier, even on one structure.", "The following capture's numbers are only for information, and aren't settled, since one of its two states isn't counted as stable. At a charge of +1 the defect can capture an electron from the conduction-band bottom, which frees 4.25 eV. Of that relaxation, 0.46 eV is the correction for the cell's size, mostly for the ions' polarisation beyond it. The motion and its forces are only those within the cell. By the forces that set off that motion, the phonons' mean energy is 66 meV, and so the Huang–Rhys factor is 25. That makes the band 0.77 eV wide at half its height in the cold, and 0.84 eV at 300 K. The two states' parabolas cross 1.0 eV up, which is the classical barrier to capture without light. Any error in HSE06's gap passes into these energies. This capture is at the level (+1/0), 2.39 eV above the valence-band top and 4.25 eV below the conduction-band bottom. That isn't among the levels above, since the state at a charge of 0 misses being stable by 0.05 eV where it comes nearest.", "HSE06 often makes so wide a gap too narrow, by a few tenths of an eV or, in the widest, by over 2 eV, so levels may lie further from one edge or both than is given, and one just inside the true gap may be missed."], "on DD-RSH-CAM": ["Our DFT code then relaxed the perfect cell and four of the defect's structures in DD-RSH-CAM, on the same lattice. The perfect cell's atoms moved by up to 0.01 Å, which gained 0.02 eV, and the defect's structures were given the same moves beforehand. The valence-band top and the gap of 8.52 eV are DD-RSH-CAM's by our DFT code for the crystal's own cell, whose atoms were relaxed likewise, but on a k-mesh and with its symmetry kept. That hardly changed the gap. DD-RSH-CAM's share of exact exchange falls from 100% at short range to 31% at long range, which is the inverse of the crystal's electronic permittivity, and is half way between at 0.3 Å.", "At each structure's end our DFT code searched for a lower electronic state, with the net spin free. The atoms were held in that search, so it can miss a state that is lower only once they have moved. For the states that count it found none more than 0.03 eV lower.", "With r²SCAN, VASP also relaxed the states that are stable or nearly so in a larger supercell, of 132 atoms whose images lie 12.8 Å apart, and corrected them likewise. That changed their energies by +0.05 eV at +1, −0.01 eV at 0 and −0.03 eV at −1. DD-RSH-CAM wasn't run in that cell, and its energies at those charges are given the same changes. Any other charge takes the change of the nearest one that was repeated without a trapped carrier. Where its own hole is spread and not trapped, that state takes the change of the one without it.", "As the Fermi level rises through the gap, the defect's charge goes from +1 to −1. (+1/−1) lies 3.58 eV above the valence-band top and 4.95 eV below the conduction-band bottom. It takes more than one electron at once, but there the charge 0 lies 0.07 eV higher, so near that a negative U isn't shown.", "Counting from the valence-band top, the study from r²SCAN's energies, in HSE06's gap of 6.6 eV, has (+1/0) unsettled at 2.18 eV; (0/−1) at 2.48 eV. That puts (0/−1) 4.16 eV below HSE06's conduction-band bottom. That study's energy at a charge of 0 isn't plain r²SCAN's, whose self-interaction tends to spread a carrier. The trapped hole's energy is taken from its orbital, as calculated in the same structure without that carrier.", "At a charge of +1, it has 4 O at 2.05 to 2.23 Å and 1 F at 2.34 Å, where Y had 4 O at 2.26 Å and 4 F at 2.43 Å (of which 3 F are now 2.71 Å away). At a charge of −1, it has 4 O at 2.33 to 2.43 Å and 4 F at 2.66 to 2.72 Å, where Y had 4 O at 2.26 Å and 4 F at 2.43 Å.", "The defect's own relaxation in DD-RSH-CAM gained 0.10 eV at +1, 0.06 eV at 0 and 0.04 eV at −1. With self-interaction taken out, the study in r²SCAN traps a hole 2.48 eV from the valence-band top, at a charge of 0. Methods can differ by half an eV or more on such a carrier, even on one structure.", "The following capture's numbers are only for information, and aren't settled, since one of its two states isn't counted as stable. At a charge of +1 the defect can capture an electron from the conduction-band bottom, which frees 4.88 eV. The atoms then move, by 2.4 amu^½ Å in mass-weighted distance, and give 1.78 eV to phonons, so the emission peaks at 3.10 eV. Of that relaxation, 0.47 eV is the correction for the cell's size, mostly for the ions' polarisation beyond it. The motion and its forces are only those within the cell. By the forces that set off that motion, the phonons' mean energy is 65 meV, and so the Huang–Rhys factor is 27. That makes the band 0.80 eV wide at half its height in the cold, and 0.87 eV at 300 K. The two states' parabolas cross 1.3 eV up, which is the classical barrier to capture without light. Any error in DD-RSH-CAM's gap passes into these energies. This capture is at the level (+1/0), 3.64 eV above the valence-band top and 4.88 eV below the conduction-band bottom. That isn't among the levels above, since the state at a charge of 0 misses being stable by 0.07 eV where it comes nearest. In that state, with one unpaired electron and 87% of the atoms' spin on one Pb and three O, it has 4 O at 2.21 to 2.24 Å, where Y had 4 O at 2.26 Å and 4 F at 2.43 Å (of which 4 F are now 2.70 Å away).", "In our tests on oxides of Zn, Cd or main-group metals, DD-RSH-CAM's gap was usually wider than the measured one, in nine of them by 0.7 eV on average. So this gap may be too wide, and levels may lie nearer one edge or both than is given."]}, "run_times": ["HSE06 single point, with a search for lower states, in our DFT code, 2 runs (66 atoms): 251 to 399 s each on 8 vCPUs (AMD EPYC).", "HSE06 relaxation, with a search for lower states, in our DFT code, 5 runs (66 atoms): 174 to 1,638 s each on 8 vCPUs (AMD EPYC, Intel Xeon).", "HSE06 band edges of the host in our DFT code (6 atoms): 12 s on 16 vCPUs (AMD EPYC).", "HSE06 relaxation of the host's own cell in our DFT code (6 atoms): 43 s on 8 vCPUs (AMD EPYC).", "HSE06 band edges of the host in our DFT code (6 atoms): 22 s on 8 vCPUs (AMD EPYC).", "DD-RSH-CAM single point, with a search for lower states, in our DFT code, 2 runs (66 atoms): 415 to 615 s each on 8 vCPUs (AMD EPYC, Intel Xeon).", "DD-RSH-CAM relaxation, with a search for lower states, in our DFT code, 5 runs (66 atoms): 368 to 1,839 s each on 8 vCPUs (AMD EPYC).", "DD-RSH-CAM band edges of the host in our DFT code (6 atoms): 27 s on 16 vCPUs (AMD EPYC).", "DD-RSH-CAM relaxation of the host's own cell in our DFT code (6 atoms): 59 s on 8 vCPUs (AMD EPYC).", "DD-RSH-CAM band edges of the host in our DFT code (6 atoms): 104 s on 8 vCPUs (Intel Xeon).", "HSE06 single point of a reference in our DFT code, 2 runs (1 to 2 atoms): 18 to 32 s each on 8 vCPUs (AMD EPYC).", "r²SCAN single point, with a search for lower states, in our DFT code, 4 runs (66 atoms): 31 to 86 s each on 8 vCPUs (AMD EPYC, Intel Xeon).", "r²SCAN single point of a reference in our DFT code, 2 runs (1 to 2 atoms): 5 to 7 s each on 8 vCPUs (AMD EPYC)."]}